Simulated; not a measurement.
{"formula": "Cs2HgZnF6", "space_group": "Fm-3m", "property": "effective masses", "method": {"name": "r²SCAN without spin–orbit coupling or phonons, as the bare bands' conductivity masses, averaged over each edge's carriers at 300 K", "program": "The DFT code and BoltzTraP2 26.3.1", "known_error": "In our tests against HSE06 with spin–orbit coupling, r²SCAN's mean masses were 8% off for the electrons of 12 semiconductors and 13% off for the holes of nine, which were mostly too light."}, "notes": ["The distance to the next band is the least at one k-point, among the states within 0.1 eV of the edge.", "Spin–orbit coupling on its heavy atoms can change the masses markedly.", "The remaining notes are on the crystal's structure and ground state.", "The gap of a halide in r²SCAN is typically 25 to 35% too narrow, by our tests."], "values": {"electron_mass_mₑ": 0.46, "electron_density_of_states_mass_mₑ": 0.45, "effective_density_of_conduction_states_at_300_K_per_cm3": 7.7e+18, "conduction_bottom_at": "Γ", "distance_to_the_next_conduction_band_eV": "over 5", "hole_mass_mₑ": 1.1, "hole_density_of_states_mass_mₑ": 7.2, "effective_density_of_valence_states_at_300_K_per_cm3": 4.9e+20, "valence_top_at": "Γ", "distance_to_the_next_valence_band_eV": 0.0}, "structure": {"cell": {"a": 8.771}, "sites": [["Cs", "8c", 0.25, 0.25, 0.25], ["Hg", "4a", 0, 0, 0], ["Zn", "4b", 0.5, 0.5, 0.5], ["F", "24e", 0.2659, 0, 0]], "relaxed_in": "r²SCAN", "starting_structure": "a calculated one from the Alexandria database"}, "ground_state": {"method": "r²SCAN", "program": "dft", "energy_above_hull_meV_per_atom": 0, "magnetic_order": "none"}, "notes_on_the_results": {"notes": ["Electrons, whose edge lies at Γ: 0.46 mₑ in all directions. Their density-of-states mass, with all bands and valleys, is 0.45 mₑ. At the edge's own wavevector, the next band lies 5.26 eV higher. Among the states within 0.1 eV of the edge, that vertical distance falls to about 5.08 eV.", "Two bands meet at the valence top, to within 5 meV."]}, "run_times": {"this_property": ["r²SCAN single point with band energies, 4 runs (10 atoms, 4×4×4 k-mesh): from 5 s (bands at 1 k-point) to 12 s (bands at 114 k-points) on 4 vCPUs (AMD EPYC), summing to 31 s.", "r²SCAN single point with band energies, 3 runs (10 atoms, 4×4×4 k-mesh): from 8 s (bands at 212 k-points) to 13 s (bands at 320 k-points) on 16 vCPUs, summing to 30 s.", "BoltzTraP2, band interpolation and Boltzmann transport (10 atoms, 3 bands, 345 irreducible k-points): 12 s on 4 vCPUs (Intel Xeon).", "Together these used 11 vCPU-minutes."]}}